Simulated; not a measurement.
{"material": "amorphous SiO₂/largely crystalline HfO₂ with an oxide layer of W, at 3.6×10¹⁴ cations/cm²", "family": "thinner and thicker dipole layers between amorphous silica and largely crystalline hafnia", "design": {"dopant": "W", "codopant": null, "share": 50, "cations": 4}, "added_cations_1e14_per_cm2": {"W": 3.63}, "method": "Learned potentials made this structure. NEP89 quenched the two films, and PET-MAD relaxed them, and then, with every mass set to 25 u, melted the middle of the stack at 5000 K, held it at 3200 K for 4.5 ps, cooled it to 1400 K in 9 ps and then to 100 K, and relaxed it. r²SCAN at 500 eV (PAW, Γ point, dipole correction) then relaxed it for up to 12 steps, towards 0.12 eV/Å. Atoms tagged 0 stayed where the potentials put them, and those tagged 2 moved as one body. The undoped stacks' and crystalline oxides' values were calculated beforehand in the DFT code, with the same PAW files. A threshold shift is the vacuum step of a blank, which is the same stack with a layer of HfO₂, less this stack's. The blank's layer has as many cations as this one. What HSE06 adds to the blank is taken from a blank with eight. No cell was tested for whether bonds still join the silica to the hafnia.", "check_against_measurements": "At this dose the method failed its check. With La, Al and Y, mean shifts from the blank were 0.165 V off, where predicting no shift gives 0.166, though the three came out in the measured order. From the stack with no layer, which wasn't the check's zero, they were 0.05 V off. The measured values were interpolated or scaled from other doses, and the other elements and quantities are unchecked at this one. No measured shift was compared for W.", "limits": "There is no silicon channel, gate metal or fixed charge, and the layer was put at the interface by hand. The potentials have no explicit long-range electrostatics. PET-MAD's energies favour large dipoles more than r²SCAN's do, so it probably exaggerates differences between layers. The slab's free faces can set its gap. The melt's height is fixed by an assumed volume for each oxide, which the added thickness mostly repeats.", "note": "This is one small glass. Its step scatters from glass to glass by 0.6 to 1.2 V, depending on the layer, so only the mean of many is a prediction. A state's shares are as the DFT code divides it among the atoms, and another division would give other shares.", "zero_of_the_shifts": "The blank only adds HfO₂ to HfO₂, which should shift nothing, yet its vacuum step lies 0.21 ± 0.05 V from that of the stack with no layer, for an unknown cause. So the zero of these shifts is unsure by about that much, and those from the blank were mostly more negative than the measured ones. This layer's mean shift is negative from the blank and positive from the stack with no layer, so the calculation doesn't show which way it moves a threshold.", "threshold_shift_of_all_cells_V": {"mean": -0.189, "standard_error": 0.075, "cells": 126, "mean_from_the_stack_with_no_layer": 0.023}, "r2SCAN": {"vacuum_step_hafnia_less_silica_eV": -0.667, "slab_gap_eV": 2.991, "highest_filled_state_shares": {"Si": 0.0, "O": 0.95, "Hf": 0.04, "W": 0.01}, "lowest_empty_state_shares": {"Si": 0.03, "O": 0.4, "Hf": 0.02, "W": 0.55}, "threshold_shift_V": -0.671, "largest_force_left_eV_per_angstrom": 0.699, "dopants": {"W": {"effective_coordination_number": 4.21, "oxygen_bond_angstrom": 1.825, "share_of_its_oxygens_on_Si": 0.22, "share_of_its_oxygens_on_Hf": 0.72}}, "Si_O_Si_bridges": 44, "oxygens_on_one_Si": 8, "O_O_bonds": 0}, "structure_from_the_learned_potentials": {"cell_angstrom": [10.5, 10.5, 29.0], "elements": "Si O O O O Si Si O O O Si O Si O O Si Si O Si Si O O O O O O O Si O O Si O O O O O O O Si O Si Si O O Si O Si O O O O Si O O O O Si O O O Si O O Si O O Si O O Si Si Si O O O O Hf O O Hf Hf O O O O O Hf O O O O O Hf O O O Hf O O O O O O Hf O O Hf Hf Hf O O O O O Hf O O Hf Hf Hf O O Hf O O Hf O O O O Hf Hf O O Hf O Hf O Hf Hf O Hf Hf O O W O O O W O W O O O O O O W O", "tags": "1111101001001000110101010100110100111100100110101001001000011110010110111121112112111211121211222122111121221212211111122222212121221122221222221111111111111111", "positions_angstrom": [[0.573, 2.916, 14.169], [5.87, 4.25, 9.641], [5.355, 8.772, 10.051], [8.195, 8.171, 10.271], [0.932, 4.287, 15.031], [1.683, 9.349, 6.083], [9.145, 6.965, 9.75], [3.358, 4.165, 8.679], [4.925, 0.256, 5.841], [8.523, 7.821, 12.879], [9.61, 0.079, 6.268], [5.833, 0.377, 8.308], [4.034, 1.837, 11.415], [0.012, 7.313, 8.96], [5.95, 8.423, 5.512], [5.747, 9.278, 8.578], [8.777, 2.345, 10.133], [3.608, 3.31, 11.955], [7.364, 8.308, 6.356], [6.779, 0.932, 12.1], [2.105, 6.207, 7.927], [2.482, 5.37, 13.166], [8.967, 1.576, 6.09], [1.324, 10.292, 12.209], [4.511, 8.769, 7.632], [9.5, 9.912, 11.523], [7.072, 8.589, 7.939], [4.584, 9.181, 6.038], [10.266, 1.682, 10.453], [3.662, 0.646, 12.429], [1.116, 0.447, 8.388], [8.01, 1.591, 11.328], [8.209, 4.13, 6.78], [3.106, 8.949, 5.36], [0.148, 6.431, 13.602], [5.581, 1.501, 11.208], [8.46, 3.929, 10.446], [6.966, 9.814, 12.103], [8.014, 2.541, 7.012], [8.266, 6.064, 8.68], [9.28, 6.374, 12.766], [0.682, 6.831, 7.555], [0.907, 7.991, 6.477], [3.596, 8.47, 11.928], [8.266, 8.92, 11.723], [1.533, 2.036, 8.373], [0.294, 0.204, 11.036], [8.243, 2.182, 8.584], [1.858, 4.896, 10.575], [2.145, 10.183, 7.395], [6.48, 2.259, 6.604], [2.815, 9.786, 12.63], [10.131, 0.107, 7.825], [10.202, 5.732, 6.899], [9.479, 2.702, 14.152], [7.892, 6.78, 6.186], [8.597, 5.654, 7.13], [3.987, 2.076, 7.413], [8.492, 9.428, 5.948], [9.526, 6.202, 11.134], [2.252, 4.222, 12.032], [3.642, 6.642, 9.926], [1.081, 3.242, 12.629], [5.31, 1.259, 7.045], [0.48, 10.253, 5.389], [3.393, 1.745, 9.954], [3.064, 2.584, 8.612], [1.169, 10.176, 9.788], [5.813, 6.503, 11.308], [2.675, 5.5, 9.246], [4.574, 7.586, 10.864], [1.412, 5.739, 14.368], [2.183, 3.142, 18.471], [4.711, 7.097, 15.426], [1.952, 9.31, 21.826], [7.141, 0.116, 19.935], [6.214, 0.977, 15.818], [7.031, 5.496, 19.709], [8.951, 9.31, 21.824], [5.416, 7.112, 19.491], [3.235, 7.382, 16.9], [3.703, 8.984, 23.639], [3.338, 7.892, 19.03], [0.095, 7.91, 19.408], [0.29, 5.343, 20.035], [1.948, 1.338, 21.624], [8.887, 6.9, 19.411], [5.33, 3.324, 18.52], [3.743, 5.436, 20.043], [5.451, 4.059, 21.825], [8.39, 7.962, 17.637], [8.952, 4.062, 21.828], [7.494, 4.055, 18.213], [5.949, 4.728, 14.279], [3.701, 1.291, 23.579], [0.2, 6.544, 23.589], [3.703, 10.423, 22.108], [9.187, 2.886, 17.913], [7.202, 6.542, 23.584], [1.953, 4.062, 21.823], [0.24, 0.156, 19.977], [7.404, 2.67, 19.732], [3.714, 0.717, 19.862], [5.634, 1.535, 19.531], [0.204, 3.732, 23.638], [8.363, 5.152, 13.227], [5.451, 7.838, 23.215], [0.201, 10.425, 22.109], [7.602, 3.405, 14.024], [7.2, 3.732, 23.64], [4.149, 1.11, 15.623], [0.201, 8.986, 23.638], [8.949, 1.338, 21.628], [4.011, 4.344, 16.211], [1.73, 6.921, 19.647], [7.243, 8.069, 19.778], [0.212, 2.642, 19.832], [0.273, 4.096, 18.464], [1.799, 1.299, 19.447], [8.951, 7.838, 23.215], [8.953, 6.59, 21.63], [3.703, 6.542, 23.587], [5.451, 2.587, 23.214], [5.449, 1.337, 21.628], [0.201, 1.292, 23.581], [3.687, 4.409, 18.319], [7.2, 8.984, 23.639], [6.904, 5.356, 16.691], [5.449, 6.585, 21.631], [5.574, 8.646, 18.119], [8.952, 2.587, 23.214], [1.951, 7.839, 23.218], [8.707, 0.108, 18.004], [4.764, 6.148, 17.774], [0.202, 5.177, 22.115], [5.452, 9.309, 21.822], [3.702, 5.176, 22.113], [7.202, 1.291, 23.585], [9.03, 1.413, 19.476], [7.202, 5.174, 22.113], [1.95, 6.59, 21.634], [1.952, 2.587, 23.21], [7.203, 10.425, 22.111], [3.701, 3.733, 23.638], [6.436, 3.726, 12.167], [5.367, 5.456, 15.772], [1.775, 0.881, 17.33], [5.978, 0.781, 17.744], [9.136, 5.346, 18.124], [7.33, 9.353, 17.999], [6.743, 1.46, 13.658], [6.822, 4.843, 10.899], [2.009, 6.728, 15.458], [2.881, 9.296, 16.626], [1.418, 1.622, 14.779], [7.046, 9.704, 16.139], [1.962, 5.795, 17.946], [7.096, 2.77, 15.909], [2.532, 0.375, 15.758], [2.623, 9.666, 14.234]]}, "structure_after_r2SCAN": {"cell_angstrom": [10.5, 10.5, 29.0], "elements": "Si O O O O Si Si O O O Si O Si O O Si Si O Si Si O O O O O O O Si O O Si O O O O O O O Si O Si Si O O Si O Si O O O O Si O O O O Si O O O Si O O Si O O Si O O Si Si Si O O O O Hf O O Hf Hf O O O O O Hf O O O O O Hf O O O Hf O O O O O O Hf O O Hf Hf Hf O O O O O Hf O O Hf Hf Hf O O Hf O O Hf O O O O Hf Hf O O Hf O Hf O Hf Hf O Hf Hf O O W O O O W O W O O O O O O W O", "tags": "1111101001001000110101010100110100111100100110101001001000011110010110111121112112111211121211222122111121221212211111122222212121221122221222221111111111111111", "positions_angstrom": [[0.452, 3.065, 14.035], [6.096, 4.46, 9.43], [5.365, 8.792, 10.041], [8.384, 8.484, 10.18], [0.808, 4.483, 14.82], [1.683, 9.349, 6.083], [9.077, 7.116, 9.682], [3.358, 4.165, 8.679], [4.925, 0.256, 5.841], [8.498, 8.032, 12.845], [9.61, 0.079, 6.268], [5.833, 0.377, 8.308], [4.133, 1.887, 11.343], [0.012, 7.313, 8.96], [5.95, 8.423, 5.512], [5.747, 9.278, 8.578], [8.879, 2.39, 10.092], [3.632, 3.339, 11.88], [7.364, 8.308, 6.356], [6.807, 1.113, 12.001], [2.105, 6.207, 7.927], [2.518, 5.406, 13.027], [8.967, 1.576, 6.09], [1.578, 10.529, 12.135], [4.511, 8.769, 7.632], [9.666, 10.054, 11.712], [7.072, 8.589, 7.939], [4.584, 9.181, 6.038], [10.361, 1.719, 10.387], [3.976, 0.656, 12.381], [1.116, 0.447, 8.388], [8.125, 1.696, 11.32], [8.209, 4.13, 6.78], [3.106, 8.949, 5.36], [0.235, 6.603, 13.195], [5.692, 1.716, 11.007], [8.652, 3.974, 10.349], [7.004, 9.999, 11.97], [8.014, 2.541, 7.012], [8.266, 6.064, 8.68], [9.182, 6.572, 12.762], [0.682, 6.831, 7.555], [0.907, 7.991, 6.477], [3.672, 8.493, 11.936], [8.348, 9.151, 11.691], [1.533, 2.036, 8.373], [0.417, 0.292, 11.049], [8.243, 2.182, 8.584], [1.797, 4.894, 10.51], [2.145, 10.183, 7.395], [6.48, 2.259, 6.604], [2.998, 9.876, 12.638], [10.131, 0.107, 7.825], [10.202, 5.732, 6.899], [9.378, 2.818, 13.999], [7.892, 6.78, 6.186], [8.597, 5.654, 7.13], [3.987, 2.076, 7.413], [8.492, 9.428, 5.948], [8.984, 6.253, 11.09], [2.264, 4.225, 11.948], [3.661, 6.617, 9.96], [1.073, 3.276, 12.525], [5.31, 1.259, 7.045], [0.48, 10.253, 5.389], [3.374, 1.715, 9.941], [3.064, 2.584, 8.612], [1.147, 10.129, 9.763], [5.938, 6.589, 11.219], [2.675, 5.5, 9.246], [4.618, 7.594, 10.865], [1.388, 5.874, 14.114], [2.108, 3.76, 18.304], [4.632, 7.487, 15.159], [1.912, 9.985, 21.684], [7.111, 0.75, 19.817], [6.065, 1.312, 15.673], [7.014, 6.127, 19.631], [8.91, 9.985, 21.683], [5.302, 7.774, 19.282], [3.066, 7.757, 16.553], [3.662, 9.659, 23.497], [3.378, 8.526, 18.958], [0.087, 8.557, 19.312], [0.277, 6.005, 19.885], [1.907, 2.013, 21.483], [8.89, 7.541, 19.299], [5.277, 3.924, 18.429], [3.671, 6.055, 19.889], [5.411, 4.734, 21.683], [8.452, 8.553, 17.496], [8.912, 4.737, 21.686], [7.426, 4.716, 18.191], [5.815, 5.058, 14.051], [3.66, 1.966, 23.437], [0.16, 7.218, 23.448], [3.662, 11.098, 21.966], [9.11, 3.519, 17.795], [7.161, 7.217, 23.442], [1.912, 4.737, 21.681], [0.208, 0.823, 19.829], [7.343, 3.276, 19.628], [3.673, 1.341, 19.753], [5.592, 2.115, 19.38], [0.164, 4.407, 23.496], [8.387, 5.394, 13.47], [5.41, 8.513, 23.073], [0.16, 11.1, 21.967], [7.532, 3.623, 13.915], [7.16, 4.408, 23.498], [4.009, 1.224, 15.564], [0.16, 9.661, 23.496], [8.908, 2.014, 21.486], [3.932, 4.814, 16.076], [1.739, 7.583, 19.495], [7.211, 8.7, 19.593], [0.149, 3.297, 19.718], [0.206, 4.719, 18.346], [1.768, 1.96, 19.35], [8.91, 8.514, 23.074], [8.912, 7.265, 21.489], [3.662, 7.217, 23.445], [5.41, 3.262, 23.072], [5.408, 2.012, 21.486], [0.16, 1.967, 23.439], [3.652, 4.998, 18.19], [7.159, 9.658, 23.497], [6.821, 5.751, 16.494], [5.408, 7.26, 21.489], [5.572, 9.237, 17.888], [8.911, 3.262, 23.072], [1.91, 8.514, 23.077], [8.678, 0.699, 17.869], [4.681, 6.726, 17.573], [0.161, 5.852, 21.974], [5.412, 9.984, 21.681], [3.662, 5.851, 21.972], [7.162, 1.966, 23.444], [8.978, 2.038, 19.331], [7.161, 5.849, 21.971], [1.91, 7.265, 21.492], [1.911, 3.262, 23.069], [7.162, 11.1, 21.97], [3.661, 4.408, 23.497], [6.593, 3.933, 11.985], [5.308, 5.847, 15.531], [1.897, 1.375, 17.273], [5.941, 1.324, 17.608], [9.081, 5.977, 18.019], [7.348, 9.906, 17.871], [6.646, 1.662, 13.528], [7.047, 5.021, 10.701], [1.948, 6.912, 15.164], [2.141, 9.503, 16.573], [1.235, 1.748, 14.692], [7.079, 10.18, 15.989], [1.934, 6.438, 17.763], [6.917, 3.104, 15.701], [2.34, 0.617, 15.722], [2.751, 9.809, 14.227]]}, "run_times": ["melt and quench of 2 cells with the learned potential PET-MAD, 64 runs (160 atoms): 2,167 to 4,503 s each on 4 vCPUs (AMD EPYC, Intel Xeon).", "r²SCAN relaxation, 128 runs (160 atoms): 120 to 863 s each on 16 vCPUs (AMD EPYC, Intel Xeon).", "HSE06 single point, 4 runs (160 atoms): 440 to 1,287 s each on 16 vCPUs (AMD EPYC, Intel Xeon)."]}